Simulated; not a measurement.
{"formula": "Sc4Pd2PtAg", "space_group": "R-3m", "property": "orbital make-up of the electronic states", "method": {"name": "r²SCAN, with Löwdin's projections of the states", "program": "our DFT code", "known_error": "In our tests on 61 crystals, our DFT code and VASP agreed within 0.05 eV on a centre and 1 point on a share nine times in ten, but another choice of orbitals often changes a share by 10 to 60% of itself, and typically moves a centre by 0.1 eV, or by 0.3 for an early metal's d and 0.7 for a metal's p."}, "notes": ["Our DFT code projects the states on free atoms' orbitals, made orthogonal by Löwdin's method, and our own script averages over energy, so counts and shares are approximate.", "A shell's centre is the mean energy of the middle 80% of its filled states, over all its element's atoms, and its marks are the means around their 10% and 90% points. Its count includes its share of the bonds, so a formally empty shell has one too.", "Energies are from the Fermi level, and states are counted down to −12 eV, or −17 for Sc 3d. A shell may have gaps between its marks, so its centre is a mean and needn't be a level. Weight in a distant band can pull a mark far out, and the centre too.", "Densities of states are of both spins, and are converged to about 5%, except beside narrow peaks and in dips. Those at the Fermi level are averaged over about 0.1 eV, so beside a steep edge they take in its tail.", "The rest of the states lies in shells that aren't named, such as most elements' outer s, or in no orbital, as between the atoms. Most metals' empty p shells aren't projected on, so their neighbours' counts and shares take in part of that weight.", "The d shell of Sc is wide enough to take in part of the neighbours' states, so its weight in the filled states and at the Fermi level can be too high.", "These states are calculated without spin–orbit coupling, which would split Pt 5d."], "values": {"filled_shells": {"Sc 3d": {"electrons_per_atom": 1.8, "centre_eV": -2.42, "lower_mark_eV": -5.0, "upper_mark_eV": -0.3}, "Pd 4d": {"electrons_per_atom": 9.3, "centre_eV": -3.56, "lower_mark_eV": -4.6, "upper_mark_eV": -2.6}, "Pt 5d": {"electrons_per_atom": 9.0, "centre_eV": -3.99, "lower_mark_eV": -4.7, "upper_mark_eV": -2.7}, "Ag 4d": {"electrons_per_atom": 9.7, "centre_eV": -5.61, "lower_mark_eV": -5.8, "upper_mark_eV": -4.7}}, "states_at_the_fermi_level_per_eV_per_atom": 0.57, "mean_states_per_eV_per_atom_in_ranges_from_the_fermi_level": {"−1.5 to 0 eV": 0.49, "−0.3 to 0 eV": 0.57, "0 to 0.3 eV": 0.75, "0 to 1.5 eV": 1.13}, "shares_at_the_fermi_level_percent": {"Sc 3d": 54, "Pd 4d": 9, "Pt 5d": 4, "Ag 4d": 1, "the rest": 33}, "states_at_the_fermi_level_per_eV_per_atom_of_its_element": {"Sc 3d": 0.62, "Pd 4d": 0.2, "Pt 5d": 0.16, "Ag 4d": 0.051}}, "structure": {"cell": {"a": 4.691, "c": 23.039}, "sites": [["Sc", "6c", 0, 0, 0.1216], ["Sc", "6c", 0, 0, 0.372], ["Pd", "6c", 0, 0, 0.2486], ["Pt", "3a", 0, 0, 0], ["Ag", "3b", 0, 0, 0.5]], "relaxed_in": "r²SCAN", "starting_structure": "a calculated one from the Alexandria database"}, "ground_state": {"method": "r²SCAN", "program": "our DFT code", "energy_above_hull_meV_per_atom": 14, "magnetic_order": "none"}, "notes_on_the_results": {"notes": ["Within 1.5 eV of the Fermi level the density of states, per eV and atom and averaged over about 0.1 eV, is highest (1.54) at +1.05 eV. Within 1.5 eV of the Fermi level it is lowest (0.40) at the lower end of that range."]}, "run_times": {"this_property": ["Our DFT code, r²SCAN single point with density of states (8 atoms, 9×9×9 k-mesh, 16×16×16 k-mesh for the density of states): 21 s on 16 vCPUs (AMD EPYC)."]}}